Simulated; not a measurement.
{"formula": "Hf3CoIrCuAl3", "space_group": "P-6", "property": "Mössbauer parameters", "of": {"nucleus": "193Ir"}, "method": {"name": "r²SCAN", "program": "dft", "known_error": "These runs use the DFT code's usual PAW data, as the ground state did."}, "notes": ["The hyperfine field rests on the calculated magnetic order, leaves out its orbital and dipolar parts, which can be as large, and isn't given as a value. It has hardly been tested at this nucleus, and may be several times off.", "Spin–orbit coupling is left out, which can move the gradients at and beside Hf and Ir. In our tests it moved some heavy elements' by next to nothing, and Bi's in Bi₂Se₃ by over half.", "The gradients are those of the magnetic state, whose order, uneven filling of the orbitals or slight distortion can give a site a gradient or an asymmetry that the structure's symmetry forbids.", "The remaining notes are on the crystal's structure and ground state.", "r²SCAN puts the magnetic metals Cr, Fe and Co too low in energy beside many of their compounds, so one that has been made can seem unstable, most of all where that element is among its competing phases.", "r²SCAN can give a metal moments that are too large, or that the real one lacks, and can choose the wrong order."], "caution": "The crystal's structure or ground state is in some doubt; see the notes after the results.", "values": {"sites": {"Ir": {"isomer_shift_mm_per_s": 1.47, "quadrupole_splitting_mm_per_s": 6.47, "Vzz_1e21_V_per_m2": 42.0, "asymmetry": 0, "Vzz_axis": "along c", "contact_hyperfine_field_T": null}}}, "structure": {"cell": {"a": 7.116, "c": 3.306}, "sites": [["Hf", "3j", 0.0637, 0.3219, 0], ["Co", "1b", 0, 0, 0.5], ["Ir", "1d", "1/3", "2/3", 0.5], ["Cu", "1e", "2/3", "1/3", 0], ["Al", "3k", 0.408, 0.3335, 0.5]], "relaxed_in": "r²SCAN", "starting_structure": "a calculated one from the Open Quantum Materials Database"}, "ground_state": {"method": "r²SCAN", "program": "dft", "energy_above_hull_meV_per_atom": 3, "magnetic_order": "ferromagnetic", "kind_of_order_is_decided_in_this_method": false}, "notes_on_the_results": {"notes": ["The parameters are for atoms at rest. Velocities are for the γ ray of 73 keV. The splitting has the sign of eQVzz, for the ground level's tabulated quadrupole moment Q of +751 mb (Stone, IAEA, INDC(NDS)-0833, 2021).", "At Ir the calculation gives a contact hyperfine field of −5.4 T, counted as positive along the crystal's net spin moment.", "By Löwdin's projections in the DFT code, Ir's d orbitals hold 8.00 electrons, and dxy + dx²−y² − (dxz + dyz)/2 − dz² is +0.05, with z along the axis of Vzz. These counts move charge from anions to cations, so they compare only between sites with like neighbours, and to about 0.03 electron. A positive imbalance makes Vzz more positive, but uneven p orbitals, which aren't counted, often outweigh it.", "The isomer shift is against Ir metal, from the density at the nucleus by a straight line that is fitted to the measured shifts of 7 sites. So few sites make the known error itself unsure, and five of them are complex ions, which we calculated in salts of our own choice.", "The remaining notes are on the crystal's structure and ground state.", "The magnetic order is undecided, since the lowest states are too close to rank with confidence."]}, "run_times": {"this_property": ["r²SCAN single point with electric field gradients (9 atoms, 3,600 k-points, spin-polarised): 3.8 min on 16 vCPUs (Intel Xeon).", "r²SCAN single point with electric field gradients on a coarser k-mesh as a check (9 atoms, 1,539 k-points, spin-polarised): 2.8 min on 16 vCPUs (Intel Xeon).", "r²SCAN single point (9 atoms, 768 k-points, spin-polarised): 51 s on 16 vCPUs (AMD EPYC).", "Together these used 2.0 vCPU-hours."]}}